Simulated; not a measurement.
{"formula": "Nb3Al", "space_group": "Pm-3n", "property": "surface energy and work function", "of": {"face": "(1 1 1)", "terminations": ["3 Nb, with Al at 0.75 Å beneath it as cut", "Al, with 3 Nb at 0.75 Å beneath it as cut"]}, "method": {"name": "r²SCAN on a slab", "program": "dft", "known_error": "In our r²SCAN tests, work functions were 0.2 eV too low on average and up to 0.7 (37 faces of 16 crystals), and five elements' mean surface energies within 21% of measurement; compounds' are untested."}, "notes": ["The surface stress is rough: in our test on one face of a metal, it went from 0.8 to 1.9 N/m with the mesh and the thickness.", "The cut breaks 32.2 Nb–Nb (2.59 to 3.17 Å) and 25.8 Nb–Al (2.90 Å) bonds per nm², for the two new faces together.", "The slab's two sides differ, so its energy and stress are their means, and any pair of numbers is in the order of the terminations.", "The slab is bare and stoichiometric. A learned potential (PET-OMat) chose its cut and starting positions, from which r²SCAN relaxed it, with its middle held. A reconstruction may have been missed, and no other thickness was tried."], "values": {"mean_surface_energy_J_per_m2": 2.18, "work_function_eV": [3.67, 3.98], "mean_tensile_surface_stress_averaged_over_directions_N_per_m": 1.5, "outer_atoms_move_out_from_slab_middle_A": [{"Nb": -0.17}, {"Al": -0.23}]}, "structure": {"cell": {"a": 5.184}, "sites": [["Nb", "6c", 0.25, 0, 0.5], ["Al", "2a", 0, 0, 0]], "relaxed_in": "r²SCAN", "starting_structure": "a calculated one from the Materials Project", "slab": {"atoms": 32, "thickness_A": 12.0, "surface_cell": {"a": 7.33, "b": 7.33, "gamma": 60.0}}}, "ground_state": {"method": "r²SCAN", "program": "dft", "energy_above_hull_meV_per_atom": 37, "magnetic_order": "none"}, "notes_on_the_results": {"notes": ["Another cut of this face gives 2.16 J/m²."]}, "run_times": {"this_property": ["The learned potential PET-OMat, first guess at the structure, which DFT may not use (8 atoms): 9 s on 4 vCPUs (AMD EPYC).", "The learned potential PET-OMat, screening and relaxations of candidate slabs, 4 runs (at most 112 atoms): from 45 s (1 face) to 2.3 min (8 faces) on 16 vCPUs (AMD EPYC), summing to 4.7 min.", "r²SCAN relaxation in a fixed cell, 7 runs (cell with vacuum): from 67 s (32 atoms, 25 k-points, 4 steps) to 12 min (64 atoms, 15 k-points, 7 steps) on 16 vCPUs, summing to 40 min.", "r²SCAN single point, 11 runs: from 11 s (16 atoms, 832 k-points) to 4.5 min (64 atoms, 40 k-points, cell with vacuum) on 16 vCPUs, summing to 14 min.", "r²SCAN single point, 3 runs (8 atoms): from 15 s (1,573 k-points) to 42 s (1,584 k-points) on 4 vCPUs (AMD EPYC), summing to 97 s.", "Together these used 16 vCPU-hours.", "These runs were for 7 cuts of its faces together."]}}